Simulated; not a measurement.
{"formula": "Zr5Pd", "space_group": "Cmmm", "property": "plasma frequency and Fermi velocity", "method": {"name": "r²SCAN", "program": "The DFT code and BoltzTraP2 26.3.1", "known_error": "In our tests on 28 metals, its plasma frequencies missed the measured ones by 13% in the median and were mostly too high, most of all in the magnets Fe and FeSn, at 1.7 and 2.6 times the measured."}, "notes": ["BoltzTraP2 interpolated the bands from 1820 irreducible k-points. The sums over the Fermi surface are at 300 K, without spin–orbit coupling. The plasma frequency is Drude's, unscreened. All electrons are taken to have one mean free path λ, which isn't calculated. Correlations that make electrons heavier are left out."], "caution": "The crystal's structure or ground state is in some doubt; see the notes after the results.", "structure": {"cell": {"a": 4.906, "b": 15.094, "c": 3.469}, "sites": [["Zr", "2a", 0, 0, 0], ["Zr", "4i", 0, 0.3501, 0], ["Zr", "4j", 0, 0.177, 0.5], ["Pd", "2c", 0.5, 0, 0.5]], "relaxed_in": "r²SCAN", "starting_structure": "a calculated one from the Alexandria database"}, "values": {"plasma_frequency_eV": 3.56, "rms_fermi_velocity_1e5_m_per_s": 3.05, "resistivity_times_mean_free_path_1e-16_ohm_m2": 12.9, "lowest_plasma_frequency_eV": 2.85, "highest_plasma_frequency_eV": 4.21, "resistivity_times_mean_free_path_along_best_axis_1e-16_ohm_m2": 9.61, "resistivity_times_mean_free_path_along_worst_axis_1e-16_ohm_m2": 20.3}, "ground_state": {"method": "r²SCAN", "program": "dft", "energy_above_hull_meV_per_atom": 84, "magnetic_order": "none"}, "notes_on_the_results": {"notes": ["The plasma frequency is 4.21 eV along c, 3.47 along a and 2.85 along b, with a root mean square of 3.56. On their own k-mesh, these sums have 1.12 states per eV and atom at the Fermi level.", "The resistivity times λ is 9.61 × 10⁻¹⁶ Ω m² along c, 12.7 along a and 20.3 along b, with a harmonic mean of 12.9.", "The remaining notes are on the crystal's structure and ground state.", "Another structure of this formula, one from Alexandria in space group P4/mmm, lies 45 meV per atom below the crystal."]}, "run_times": {"this_property": ["r²SCAN single point with band energies (6 atoms, 336 k-points, bands at 112 k-points): 22 s on 4 vCPUs (Intel Xeon).", "r²SCAN single point with band energies, 6 runs (6 atoms, 336 k-points): from 5 s (bands at 320 k-points) to 14 s (bands at 288 k-points) on 16 vCPUs, summing to 60 s.", "BoltzTraP2, band interpolation and Boltzmann transport, 4 runs (6 atoms, 8 bands): from 3 s (112 irreducible k-points) to 16 s (1,820 irreducible k-points) on 4 vCPUs (Intel Xeon), summing to 28 s.", "Together these used 19 vCPU-minutes."]}}